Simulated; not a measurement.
{"material": "amorphous Y₆₈Hf₃₂ oxide", "family": "amorphous high-κ oxides", "design": {"base": "Y", "second": "Hf", "second_percent": 32, "third": null, "third_percent": 0, "fourth": null, "fourth_percent": 0, "nitrogen": 0}, "nominal_atomic_percent": {"Hf": 12.03, "O": 62.41, "Y": 25.56}, "method": "One cell of this glass, which learned potentials quenched from the melt and DFT then relaxed. One cell's values scatter about the glass's. Springs kept the hot anions from pairing. So fast a quench leaves more disorder than a real glass has, and the composition may really crystallise or unmix. VASP then calculated the cells in r²SCAN+rVV10 at one k-point, without spin. A cell counts as relaxed if no force is over 0.15 eV/Å. A learned potential proposes how the ions follow a strain or a field, and directions in which it slides are pinned. That can leave one cell's modulus a fifth too high. The moduli are Voigt's averages, an upper bound. Neighbours are counted within 1.32 times the cation's usual distance to its three nearest anions, and their means are over the cations. The mean bond length averages each kind of bond's median. The formation energy is from the elements' crystals and molecules, whose runs had their own cutoff and k-meshes, with no correction. The electrons' responses are plain r²SCAN's. The spectrum is of independent electrons on a finer mesh, with the empty bands raised by HSE06's shift. Tauc's line is fitted where α is 30,000 to 200,000 per cm, and no gap is given where it ends well below the cells' lowest transitions. The index is at 633 nm, from ε∞ in a finite field, with that spectrum's dispersion.", "check_against_measurements": {"summary": "Against measurements on dense films and bulk glasses of oxides and oxynitrides, this method's mean error, and its root-mean-square error in a change, were: density 1% low and 5% (45 cases); Young's modulus 18% low and 21% (29 cases); index 1% high and 3% (34 cases); dielectric constant κ 3% low and 37% (76 cases); Tauc gap 13% low and 23% (31 cases, and 1 with no value). Over amorphous materials of all sorts, they were 1% high and 2% for 50 bond lengths, and 1% high and 13% for 53 coordination numbers. No formation energy or thermal conductivity was compared.", "properties": {"density": {"bar": "met", "least_change_taken_as_resolved": "12%"}, "Young's modulus": {"bar": "missed, with an error in a change of 21% (23% among films), against a bar of 11% and 64% for predicting no change", "least_change_taken_as_resolved": "26%"}, "refractive index": {"bar": "missed, with an error in a change of 4.1% among films, against a bar of 3.5% and 19% for predicting no change", "least_change_taken_as_resolved": "7%"}, "dielectric constant κ": {"bar": "missed, with an error in a change of 37% (45% among films), against a bar of 15% and 90% for predicting no change", "least_change_taken_as_resolved": "57%"}, "Tauc gap": {"bar": "missed, with an error in a change of 23%, against a bar of 9% and 39% for predicting no change", "least_change_taken_as_resolved": "26%"}, "mean bond length": {"bar": "missed, with an error in a change of 2.7% among films, against a bar of 2% and 22% for predicting no change", "least_change_taken_as_resolved": "4%"}, "mean coordination number": {"bar": "missed, with an error in a change of 13% (15% among films), against a bar of 10% and 69% for predicting no change", "least_change_taken_as_resolved": "17%"}}}, "atoms_in_the_cell": {"Hf": 12, "O": 63, "Y": 26}, "density_g_per_cm3": 6.542, "youngs_modulus_gpa": 120.107, "mean_coordination": 6.289, "mean_bond_length_angstrom": 2.236, "formation_energy_ev_per_atom": -3.834, "static_dielectric_constant": 19.245, "refractive_index": 2.016, "tauc_gap_ev": 5.431, "bulk_modulus_gpa": 120.063, "shear_modulus_gpa": 45.042, "electronic_dielectric_constant": 3.95, "hse06_gap_between_levels_at_gamma_ev": 5.166, "failures": [], "structure_from_the_learned_potential": {"cubic_cell_side_angstrom": 11.153, "positions_angstrom": {"Hf": [[7.64, 7.445, 6.48], [2.339, 1.564, 1.554], [3.498, 8.558, 6.265], [3.526, 0.524, 6.386], [0.962, 2.322, 7.578], [6.724, 7.223, 1.353], [8.892, 5.976, 9.118], [5.9, 5.385, 9.677], [3.369, 10.684, 9.505], [7.92, 3.83, 0.644], [2.121, 6.77, 3.173], [10.021, 10.905, 8.432]], "O": [[7.048, 5.67, 5.505], [2.106, 7.505, 7.168], [4.231, 5.202, 6.09], [6.881, 8.759, 11.085], [7.121, 2.85, 2.22], [0.49, 7.727, 3.937], [2.796, 11.05, 2.654], [3.168, 4.532, 0.097], [10.268, 3.209, 6.971], [0.672, 2.731, 0.843], [10.228, 10.632, 4.297], [2.603, 8.95, 10.137], [9.433, 4.549, 1.735], [8.525, 7.952, 1.953], [5.251, 10.878, 10.021], [5.193, 1.638, 6.798], [9.913, 4.39, 9.784], [6.165, 10.927, 2.324], [10.598, 2.322, 4.08], [11.096, 0.612, 6.744], [5.957, 8.127, 2.941], [11.139, 10.153, 10.171], [8.612, 10.767, 9.905], [9.402, 6.392, 7.172], [1.58, 4.173, 6.744], [10.585, 9.169, 7.617], [8.419, 0.847, 7.523], [5.001, 3.326, 4.123], [1.596, 6.257, 9.621], [4.814, 10.848, 4.98], [7.392, 9.201, 7.581], [5.975, 3.745, 10.952], [1.869, 3.362, 9.154], [3.693, 5.496, 3.111], [2.673, 0.941, 8.23], [2.036, 2.609, 3.215], [2.198, 1.842, 5.771], [0.52, 0.347, 1.855], [4.685, 4.14, 8.579], [5.216, 6.287, 0.386], [7.708, 5.778, 10.917], [7.377, 4.287, 8.44], [5.529, 7.907, 6.139], [11.065, 8.369, 1.152], [8.43, 2.144, 10.898], [8.717, 8.346, 5.064], [4.181, 2.173, 1.126], [7.06, 6.816, 8.561], [1.035, 5.812, 1.631], [2.481, 0.556, 10.92], [10.786, 1.559, 9.17], [4.46, 6.845, 9.154], [2.915, 8.155, 1.764], [7.578, 0.138, 4.81], [8.852, 10.815, 1.395], [6.633, 5.521, 2.55], [9.985, 7.39, 9.855], [3.464, 7.905, 4.382], [4.285, 9.957, 7.648], [2.227, 10.101, 5.714], [9.861, 5.291, 4.16], [7.537, 2.796, 5.271], [1.321, 5.188, 4.3]], "Y": [[3.17, 6.82, 11.098], [6.118, 1.504, 3.784], [5.272, 6.435, 4.397], [10.247, 6.795, 2.443], [6.988, 0.213, 0.299], [1.48, 9.72, 0.979], [8.881, 2.723, 8.685], [5.935, 8.655, 9.094], [7.978, 4.364, 3.839], [5.96, 3.809, 6.592], [6.593, 10.977, 6.681], [0.731, 8.173, 9.034], [9.32, 1.406, 5.513], [0.951, 0.668, 4.13], [10.378, 0.99, 0.234], [10.878, 5.122, 6.011], [2.94, 5.432, 7.961], [3.811, 2.805, 10.094], [4.41, 9.677, 3.091], [9.284, 9.017, 0.032], [0.193, 3.854, 2.822], [8.248, 9.851, 3.306], [4.858, 4.169, 1.792], [0.812, 4.51, 10.718], [10.881, 9.023, 5.497], [2.948, 3.851, 4.849]]}}, "structure_relaxed_by_dft": {"cubic_cell_side_angstrom": 11.15, "positions_angstrom": {"Hf": [[7.537, 7.473, 6.475], [2.388, 1.528, 1.602], [3.417, 8.537, 6.328], [3.531, 0.523, 6.432], [0.956, 2.351, 7.584], [6.746, 7.201, 1.319], [8.866, 6.006, 9.021], [5.884, 5.38, 9.696], [3.378, 10.683, 9.527], [7.933, 3.922, 0.747], [2.088, 6.778, 3.197], [10.058, 10.947, 8.449]], "O": [[6.988, 5.681, 5.504], [2.017, 7.484, 7.211], [4.173, 5.206, 6.147], [6.885, 8.682, 11.04], [7.337, 2.726, 2.305], [0.379, 7.654, 3.896], [2.81, 11.004, 2.697], [3.181, 4.493, 0.124], [10.246, 3.183, 6.903], [0.776, 2.691, 0.841], [10.243, 10.575, 4.351], [2.603, 8.958, 10.179], [9.766, 4.588, 1.318], [8.533, 7.977, 1.937], [5.266, 10.898, 10.038], [5.176, 1.653, 6.896], [10.032, 4.478, 9.466], [6.185, 10.874, 2.334], [10.657, 2.273, 4.067], [11.137, 0.642, 6.764], [5.898, 7.972, 2.937], [11.13, 10.206, 10.185], [8.591, 10.84, 9.907], [9.375, 6.471, 7.058], [1.538, 4.191, 6.728], [10.619, 9.216, 7.627], [8.462, 0.846, 7.524], [5.14, 3.467, 4.132], [1.557, 6.256, 9.693], [4.842, 10.939, 4.978], [7.331, 9.227, 7.562], [6.015, 3.727, 10.977], [1.869, 3.41, 9.148], [3.676, 5.502, 3.118], [2.664, 0.959, 8.273], [2.103, 2.61, 3.235], [2.233, 1.856, 5.793], [0.545, 0.34, 1.886], [4.661, 4.13, 8.619], [5.194, 6.248, 0.431], [7.723, 5.788, 10.836], [7.353, 4.303, 8.427], [5.445, 7.903, 6.163], [11.081, 8.301, 1.007], [8.475, 2.258, 10.904], [8.587, 8.374, 5.034], [4.264, 2.134, 1.193], [6.993, 6.809, 8.487], [1.146, 5.833, 1.612], [2.518, 0.573, 10.941], [10.798, 1.613, 9.18], [4.431, 6.831, 9.199], [2.908, 8.174, 1.817], [7.594, 0.166, 4.794], [8.857, 10.862, 1.383], [6.908, 5.331, 2.259], [9.882, 7.467, 9.773], [3.397, 7.891, 4.439], [4.248, 9.944, 7.673], [2.27, 10.117, 5.721], [9.814, 5.156, 4.01], [7.517, 2.755, 5.41], [1.3, 5.164, 4.295]], "Y": [[3.119, 6.783, 0.026], [6.108, 1.492, 3.772], [5.172, 6.413, 4.476], [10.24, 6.718, 2.284], [7.002, 0.367, 0.322], [1.476, 9.711, 0.992], [8.871, 2.754, 8.678], [5.889, 8.661, 9.089], [7.863, 4.309, 3.971], [5.914, 3.8, 6.661], [6.621, 11.056, 6.69], [0.701, 8.175, 9.094], [9.359, 1.403, 5.519], [0.987, 0.588, 4.183], [10.397, 1.033, 0.253], [10.833, 5.086, 5.939], [2.875, 5.406, 8.029], [3.775, 2.776, 10.112], [4.428, 9.638, 3.136], [9.235, 9.061, 0.004], [0.229, 3.805, 2.797], [8.26, 9.881, 3.283], [4.831, 4.189, 1.765], [0.711, 4.509, 10.747], [10.708, 8.867, 5.511], [2.947, 3.855, 4.861]]}}, "run_times": ["melt and quench on the learned potential PET-MAD-S 1.6 (with VASP's single points, to correct its pressure), 6 runs (96 to 101 atoms): 7,903 to 11,264 s each on 4 vCPUs (AMD EPYC).", "r²SCAN+rVV10 relaxation in VASP, 6 runs (96 to 101 atoms): 397 to 962 s each on 16 vCPUs (AMD EPYC).", "r²SCAN response to a field in VASP, 4 runs (96 to 101 atoms): 1,658 to 2,111 s each on 16 vCPUs (AMD EPYC).", "r²SCAN+rVV10 force constants in VASP, 4 runs (96 to 101 atoms): 628 to 853 s each on 16 vCPUs (AMD EPYC, Intel Xeon).", "r²SCAN+rVV10 elastic constants in VASP, 6 runs (96 to 101 atoms): 725 to 2,015 s each on 16 vCPUs (AMD EPYC, Intel Xeon).", "HSE06 levels in VASP, 4 runs (96 to 101 atoms): 309 to 547 s each on 16 vCPUs (AMD EPYC).", "r²SCAN optical spectrum in VASP, 4 runs (96 to 101 atoms): 574 to 829 s each on 16 vCPUs (AMD EPYC, Intel Xeon)."]}